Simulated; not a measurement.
{"formula": "CaGeO3", "space_group": "Pnma", "property": "point defect", "of": {"defect": "La on Ca's site"}, "method": {"name": "HSE06 supercell at one k-point, with the atoms held where r²SCAN left them after a search in PBEsol, and corrected for its size", "program": "VASP 6.6.1, with our DFT code for the band gap and the permittivities, and pydefect 0.10.1 for the correction", "known_error": "Twenty donors' levels were 0.13 eV from measured ones on average, but the eight deeper than 0.1 eV were 0.3 off and the worst 1.2."}, "notes": ["Charges from +1 to −1 were calculated, in a supercell of 80 atoms whose images lie 10.5 Å apart. There, at one mean-value k-point, away from Γ, VASP relaxed ten defect structures with PBEsol, and then, with r²SCAN, the best at each charge that the defect held. A relaxation stops, often at its first step in the second functional, once it is predicted to gain under 4 meV more in the first or 8 meV in the second, and that gain is counted. One that runs out of steps may have up to 50 meV left. The size correction (after Kumagai and Oba) uses a static permittivity of 17.1 to 19.0 by axis.", "Only the nearest neighbours are listed, so longer bonds may be left out.", "The remaining notes are on the crystal's structure and ground state.", "A real form can lie above another if it is made at high pressure or temperature. DFT can also misrank two forms, as r²SCAN puts rutile above anatase, and hcp Co above bcc.", "The gap in r²SCAN is typically 20 to 30% too narrow, by our tests."], "caution": "Some of these results are doubtful; see the notes after them.", "structure": {"cell": {"a": 5.285, "b": 7.449, "c": 5.261}, "sites": [["Ca", "4c", 0.035, 0.25, 0.493], ["Ge", "4a", 0, 0, 0], ["O", "4c", 0.4882, 0.25, 0.5676], ["O", "8d", 0.2145, 0.5351, 0.7136]], "relaxed_in": "r²SCAN", "starting_structure": "a calculated one from the Materials Project"}, "values": {"host_band_gap_eV": 3.88, "stable_charges": [1, 0], "transition_levels": [{"charges": "+1/0", "above_valence_band_eV": 3.86, "below_conduction_band_eV": 0.02, "kind": "shallow donor"}]}, "ground_state": {"method": "r²SCAN", "program": "our DFT code", "energy_above_hull_meV_per_atom": 65, "magnetic_order": "none"}, "notes_on_the_results": {"notes": ["VASP then ran HSE06 on two of the defect's structures and on the perfect cell, with the atoms held. Those are the states that were stable in r²SCAN or might become so, with any other spin that lay lowest in PBEsol but that neither of the two could hold, and the hybrid hasn't tested any other charge. The valence-band top is the perfect cell's highest level, moved by r²SCAN's step from its k-point to the true top, and the gap of 3.9 eV is HSE06's by our DFT code.", "As the Fermi level rises through the gap, the defect's charge goes from +1 to 0. (+1/0) is shallow: no deeper state of its electron was found, and a hydrogen-like model with a calculated band mass of 0.51 free-electron masses binds it by roughly 0.021 eV. No negative state was found to be stable in the gap.", "Counting from the valence-band top, the study from r²SCAN's energies, in the same gap, has (+1/0) shallow, about 0.021 eV from the conduction-band bottom by a hydrogen-like model.", "At a charge of +1, it has 9 O at 2.36 to 2.75 Å, where Ca had 9 O at 2.32 to 2.92 Å.", "In HSE06 some of the charge is in a band at a charge of 0, so that state is left out.", "Where La has a partly filled d or f shell, its levels are less sure, since its structures and spins come from semilocal functionals, and a hybrid too can misplace such a shell. At a charge of −1 the extra electrons spread widely from each of the search's usual starting structures that settled in PBEsol, whose conduction band lies too low. So four distorted starting structures were relaxed again at a k-point where that band lies 0.58 eV higher. None gave a settled structure with those electrons localised in the gap. A DX centre isn't ruled out.", "These further numbers aren't settled. A state at a charge of 0 isn't counted, since some of the charge is in a band. If it is counted, then by HSE06's own states, at +1 and 0, (+1/0) lies 0.45 eV inside the conduction band. The energy of so spread an electron depends on the cell. At its one k-point, the perfect crystal's lowest empty level lies 0.73 eV above the conduction-band bottom, and the electron gains up to 0.16 eV by exchange with itself.", "A shallow level's depth isn't the hybrid's own, since the model takes its mass and permittivity from the study in r²SCAN. HSE06 often makes so wide a gap too narrow, by a few tenths of an eV or, in the widest, by over 2 eV, so levels may lie further from one edge or both than is given, and one just inside the true gap may be missed.", "The remaining notes are on the crystal's structure and ground state.", "The crystal lies 65 meV per atom above another structure of this formula, one from the Materials Project in space group I4_1/a."]}, "run_times": {"this_property": ["Our DFT code, r²SCAN single point (20 atoms, 54 k-points): 9 s on 4 vCPUs (AMD EPYC).", "Our DFT code, HSE06 single point (20 atoms, 54 k-points): 46 s on 16 vCPUs (AMD EPYC).", "Our DFT code, r²SCAN single point with band energies (20 atoms, 96 k-points, bands at 4 k-points): 15 s on 4 vCPUs (AMD EPYC).", "Our DFT code, r²SCAN DFPT Γ-point phonons, permittivity and Born charges with their ground state (20 atoms, 72 k-points, further k-points of its own for the field's response): 61 s on 16 vCPUs (AMD EPYC).", "pydefect, finite-size charge corrections, 13 runs: 2 to 3 s each on 4 vCPUs, summing to 31 s.", "Its runs, timed or not, include those on the perfect crystal, and the semilocal search for the defect's structures."]}}